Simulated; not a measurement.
{"formula": "AuAlSn", "space_group": "P4/nmm", "property": "orbital make-up of the electronic states", "method": {"name": "r²SCAN, with Löwdin's projections of the states", "program": "our DFT code", "known_error": "In our tests on 61 crystals, our DFT code and VASP agreed within 0.05 eV on a centre and 1 point on a share nine times in ten, but another choice of orbitals often changes a share by 10 to 60% of itself, and typically moves a centre by 0.1 eV, or by 0.3 for an early metal's d and 0.7 for a metal's p."}, "notes": ["Our DFT code projects the states on free atoms' orbitals, made orthogonal by Löwdin's method, and our own script averages over energy, so counts and shares are approximate.", "A shell's centre is the mean energy of the middle 80% of its filled states, over all its element's atoms, and its marks are the means around their 10% and 90% points. Its count includes its share of the bonds, so a formally empty shell has one too.", "Energies are from the Fermi level, and states are counted down to −12 eV, or −17 for Al 3p, Sn 5s and Sn 5p. A shell may have gaps between its marks, so its centre is a mean and needn't be a level. Weight in a distant band can pull a mark far out, and the centre too.", "Densities of states are of both spins, and are converged to about 5%, except beside narrow peaks and in dips. Those at the Fermi level are averaged over about 0.1 eV, so beside a steep edge they take in its tail.", "The rest of the states lies in shells that aren't named, such as most elements' outer s, or in no orbital, as between the atoms. Most metals' empty p shells aren't projected on, so their neighbours' counts and shares take in part of that weight.", "These states are calculated without spin–orbit coupling, which would split Au 5d and Sn 5p.", "The remaining notes are on the crystal's structure and ground state.", "r²SCAN puts grey tin, the reference for Sn, about 0.1 eV per atom too far below white tin, the metal (against the real difference in Mehl et al., arXiv:2010.07168). So a metal's formation energy can be about 0.1 eV too high for each Sn atom, as our fit to measured intermetallics also finds, with a wide scatter. That changes its energy above the hull only where elemental Sn is a competing phase."], "values": {"filled_shells": {"Au 5d": {"electrons_per_atom": 9.5, "centre_eV": -6.06, "lower_mark_eV": -7.2, "upper_mark_eV": -4.7}, "Al 3p": {"electrons_per_atom": 2.1, "centre_eV": -4.31, "lower_mark_eV": -8.5, "upper_mark_eV": -0.9}, "Sn 5s": {"electrons_per_atom": 1.5, "centre_eV": -7.32, "lower_mark_eV": -10.7, "upper_mark_eV": -2.0}, "Sn 5p": {"electrons_per_atom": 2.6, "centre_eV": -3.8, "lower_mark_eV": -8.4, "upper_mark_eV": -0.8}}, "states_at_the_fermi_level_per_eV_per_atom": 0.33, "mean_states_per_eV_per_atom_in_ranges_from_the_fermi_level": {"−1.5 to 0 eV": 0.3, "−0.3 to 0 eV": 0.29, "0 to 0.3 eV": 0.31, "0 to 1.5 eV": 0.32}, "shares_at_the_fermi_level_percent": {"Sn 5p": 36, "Al 3p": 23, "Sn 5s": 11, "Au 5d": 9, "the rest": 21}, "states_at_the_fermi_level_per_eV_per_atom_of_its_element": {"Au 5d": 0.089, "Al 3p": 0.22, "Sn 5s": 0.11, "Sn 5p": 0.36}}, "structure": {"origin_choice": 2, "cell": {"a": 4.513, "c": 6.317}, "sites": [["Au", "2c", 0.25, 0.25, 0.2065], ["Al", "2a", 0.75, 0.25, 0], ["Sn", "2b", 0.75, 0.25, 0.5]], "relaxed_in": "r²SCAN", "starting_structure": "a calculated one from the Alexandria database"}, "ground_state": {"method": "r²SCAN", "program": "our DFT code", "energy_above_hull_meV_per_atom": 56, "magnetic_order": "none"}, "notes_on_the_results": {"notes": ["Within 1.5 eV of the Fermi level the density of states, per eV and atom and averaged over about 0.1 eV, is highest (0.37) at +0.70 eV. Within 1.5 eV of the Fermi level it is lowest (0.26) at −0.35 eV."]}, "run_times": {"this_property": ["Our DFT code, r²SCAN single point with density of states (6 atoms, 384 k-points, 2,475-point k-mesh for the density of states): 25 s on 4 vCPUs (AMD EPYC)."]}}